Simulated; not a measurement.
{"formula": "Y5NiRu4", "space_group": "P4/mmm", "property": "Bader charges", "method": {"name": "r²SCAN, with Bader's analysis of the density", "program": "our DFT code", "known_error": "In our tests on over 100 crystals, our DFT code's and VASP's mean charges of an element differed by 0.01 e in the median, and by about 0.3 e at most, in perchlorates, where our DFT code's match a calculation with all the electrons."}, "notes": ["Sites are numbered by element in the order of the structure's list, and are given only where an element's atoms differ by 0.05 e or more.", "A Bader charge is not an oxidation state: in a salt it's usually smaller, and in an alloy it also counts how the atoms share the space.", "Our own script averages the atoms' charges, and gives any maximum of the density on a bond between two like atoms of a non-metal or metalloid to those atoms.", "Electrons between the atoms, as in an electride, count as an atom's unless the density has a maximum there."], "values": {"mean_charges_e": {"Y": 1.5, "Ni": -1.29, "Ru": -1.55}, "charges_of_unlike_sites_e": {"Ru1": -1.52, "Ru2": -1.58}, "mean_basin_volumes_Å3": {"Y": 14.6, "Ni": 21.8, "Ru": 24.9}}, "structure": {"cell": {"a": 3.398, "c": 16.836}, "sites": [["Y", "1a", 0, 0, 0], ["Y", "2g", 0, 0, 0.2008], ["Y", "2g", 0, 0, 0.4001], ["Ni", "1d", 0.5, 0.5, 0.5], ["Ru", "2h", 0.5, 0.5, 0.1008], ["Ru", "2h", 0.5, 0.5, 0.3045]], "relaxed_in": "r²SCAN", "starting_structure": "a calculated one from the Alexandria database"}, "ground_state": {"method": "r²SCAN", "program": "our DFT code", "energy_above_hull_meV_per_atom": 18, "magnetic_order": "none"}, "run_times": {"this_property": ["Our DFT code, r²SCAN single point with Bader charges (10 atoms, 484 k-points): 30 s on 4 vCPUs (AMD EPYC)."]}}